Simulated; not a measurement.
{"formula": "SrNiSn4", "space_group": "Cmcm", "property": "plasma frequency and Fermi velocity", "method": {"name": "r²SCAN", "program": "The DFT code and BoltzTraP2 26.3.1", "known_error": "In our tests on 28 metals, its plasma frequencies missed the measured ones by 13% in the median and were mostly too high, most of all in the magnets Fe and FeSn, at 1.7 and 2.6 times the measured."}, "notes": ["BoltzTraP2 interpolated the bands from 2261 irreducible k-points. The sums over the Fermi surface are at 300 K, without spin–orbit coupling. The plasma frequency is Drude's, unscreened. All electrons are taken to have one mean free path λ, which isn't calculated. Correlations that make electrons heavier are left out.", "The remaining notes are on the crystal's structure and ground state.", "r²SCAN puts grey tin, the reference for Sn, about 0.1 eV per atom too far below white tin, the metal (against the real difference in Mehl et al., arXiv:2010.07168). So a metal's formation energy can be about 0.1 eV too high for each Sn atom, as our fit to measured intermetallics also finds, with a wide scatter. That changes its energy above the hull only where elemental Sn is a competing phase."], "values": {"plasma_frequency_eV": 4.71, "rms_fermi_velocity_1e5_m_per_s": 6.44, "resistivity_times_mean_free_path_1e-16_ohm_m2": 15.4, "lowest_plasma_frequency_eV": 4.47, "highest_plasma_frequency_eV": 4.88, "resistivity_times_mean_free_path_along_best_axis_1e-16_ohm_m2": 14.3, "resistivity_times_mean_free_path_along_worst_axis_1e-16_ohm_m2": 16.3}, "structure": {"cell": {"a": 4.446, "b": 18.52, "c": 7.166}, "sites": [["Sr", "4c", 0, 0.3849, 0.25], ["Ni", "4c", 0, 0.7131, 0.25], ["Sn", "4a", 0, 0, 0], ["Sn", "4c", 0, 0.5747, 0.25], ["Sn", "8f", 0, 0.193, 0.0403]], "relaxed_in": "r²SCAN", "starting_structure": "a calculated one from the Alexandria database"}, "ground_state": {"method": "r²SCAN", "program": "dft", "energy_above_hull_meV_per_atom": 68, "magnetic_order": "none"}, "notes_on_the_results": {"notes": ["The plasma frequency is 4.88 eV along c, 4.77 along a and 4.47 along b, with a root mean square of 4.71. On their own k-mesh, these sums have 0.50 states per eV and atom at the Fermi level.", "The resistivity times λ is 14.3 × 10⁻¹⁶ Ω m² along c, 15.7 along a and 16.3 along b, with a harmonic mean of 15.4."]}, "run_times": {"this_property": ["r²SCAN single point with band energies, 10 runs (12 atoms, 162 k-points): from 9 s (bands at 62 k-points) to 1.7 min (bands at 1,131 k-points) on 16 vCPUs, summing to 6.2 min.", "BoltzTraP2, band interpolation and Boltzmann transport, 5 runs (12 atoms, 8 bands): from 4 s (62 irreducible k-points) to 28 s (2,261 irreducible k-points) on 4 vCPUs (AMD EPYC), summing to 53 s.", "Together these used 1.7 vCPU-hours."]}}